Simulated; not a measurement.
{"formula": "Nd3Ru2Ge2", "space_group": "Pbcm", "property": "plasma frequency and Fermi velocity", "method": {"name": "r²SCAN", "program": "Our DFT code and BoltzTraP2 26.3.1", "known_error": "In our tests on 28 metals, its plasma frequencies missed the measured ones by 13% in the median and were mostly too high, most of all in the magnets Fe and FeSn, at 1.7 and 2.6 times the measured."}, "notes": ["BoltzTraP2 interpolated the bands from 2891 irreducible k-points. The sums over the Fermi surface are at 300 K, without spin–orbit coupling. The plasma frequency is Drude's, unscreened. All electrons are taken to have one mean free path λ, which isn't calculated. Correlations that make electrons heavier are left out.", "The remaining notes are on the crystal's structure and ground state.", "Nd is calculated as trivalent, with its 4f electrons held in the core, so their moment and levels are left out. Its PAW file is pslibrary's, regenerated with an added f projector that was set by agreement with VASP."], "values": {"plasma_frequency_eV": 1.84, "rms_fermi_velocity_1e5_m_per_s": 2.9, "resistivity_times_mean_free_path_1e-16_ohm_m2": 45.5, "lowest_plasma_frequency_eV": 1.23, "highest_plasma_frequency_eV": 2.56, "resistivity_times_mean_free_path_along_best_axis_1e-16_ohm_m2": 25.6, "resistivity_times_mean_free_path_along_worst_axis_1e-16_ohm_m2": 82.3}, "structure": {"cell": {"a": 5.721, "b": 7.938, "c": 13.681}, "sites": [["Nd", "4d", 0.1283, 0.2364, 0.25], ["Nd", "8e", 0.349, 0.5966, 0.0986], ["Ru", "8e", 0.147, 0.53, 0.5898], ["Ge", "4c", 0.1133, 0.25, 0], ["Ge", "4d", 0.3625, 0.8884, 0.25]], "relaxed_in": "r²SCAN", "starting_structure": "a calculated one from the Materials Project"}, "ground_state": {"method": "r²SCAN", "program": "our DFT code", "energy_above_hull_meV_per_atom": 0, "magnetic_order_without_4f_moments": "none"}, "notes_on_the_results": {"notes": ["The plasma frequency is 2.56 eV along b, 1.44 along c and 1.23 along a, with a root mean square of 1.84. On their own k-mesh, these sums have 0.34 states per eV and atom at the Fermi level.", "The resistivity times λ is 25.6 × 10⁻¹⁶ Ω m² along b, 67.7 along c and 82.3 along a, with a harmonic mean of 45.5."]}, "run_times": {"this_property": ["Our DFT code, r²SCAN single point with band energies, 16 runs (28 atoms, 105 k-points): from 22 s (bands at 30 k-points) to 2.8 min (bands at 320 k-points) on 16 vCPUs (AMD EPYC), summing to 32 min.", "BoltzTraP2, band interpolation and Boltzmann transport, 6 runs (28 atoms): from 3 s (11 bands, 30 irreducible k-points) to 60 s (12 bands, 2,891 irreducible k-points) on 4 vCPUs (AMD EPYC), summing to 84 s.", "Together these used 8.6 vCPU-hours."]}}